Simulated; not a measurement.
{"property": "XPS core-level shifts at a defect", "host": "wurtzite AlN", "formula": "AlN", "space_group": "P6_3mc", "defect": "an interstitial N", "symbol": "N_i(+3)", "charge": 3, "series": ["Core-level shifts of the host's atoms around native defects in wurtzite AlN"], "method": "Every value is calculated by DFT, and not measured, in the plane-wave PAW program VASP 6.6.1. The cell has 160 sites, on a lattice from r²SCAN in our DFT code, with one mean-value k-point, a cutoff of 410 eV and the PAW files Al_GW and N. The start is the lowest state of this charge in an earlier search of many sites, shapes and spins, in r²SCAN and HSE06. Its relaxation is in the meta-GGA r²SCAN, as a closed shell. That state's bonds, charges and core levels are used to choose at most three atoms, within 5.5 Å of the defect. On that structure, r²SCAN, the screened hybrid HSE06 and the GGA PBEsol give each one's binding energy as the difference of two total energies (ΔSCF), without and with a whole core hole. Its electron leaves the cell, the valence electrons relax, and the atoms and the other core electrons are held. The hole has no spin, and there is no spin–orbit coupling. Such an energy holds a constant of the PAW file, so only its shift is given, from a reference in the same supercell. Our own code aligns each cell with the perfect one by its far atoms' core levels, and takes out the potential of a charged defect's images, as Kumagai and Oba's point charges (Phys. Rev. B 89, 195205) in the crystal's calculated static permittivity. Bader charges are from critic2, with the smooth valence density summed in the whole density's basins, so they can differ from all-electron ones. The warm-ups start from neutral atoms' density, which in a charged cell draws a harmless warning from VASP's mixer (BRMIX).", "definitions": "A positive shift is to a higher binding energy. It's that between two peaks of one sample, with one Fermi level, in the limit of few defects. A defect that moves the Fermi level also moves all the peaks together, which isn't counted. A charged defect's own potential is counted, with no screening by free carriers or by a nearby defect of the other sign. The initial-state part is from the Kohn–Sham core level in the ground state, and the screening part is the rest, which is negative where the electrons screen the hole better than at the reference. The final state is the one that an SCF with a closed shell reached, and there are no satellites, widths or intensities. Few atoms lie beside a dilute defect, so a shift doesn't show that its peak could be seen. A small v is a vacancy.", "lab_check": "This method missed its lab check, whose mark was a mean miss of 25%. On 36 shifts of a host's atom with one or two known bonds changed, r²SCAN's mean miss was 0.63 eV, or 56% of the measured shifts' mean size (59% in HSE06 and 52% in PBEsol). Of the 34 that were measured at 0.3 eV or more, it gave 33 the right sign and 1 almost no shift, but it gave the smaller shift of Si–H in silicon the wrong sign. All are lines of O, C, Si, Ge or As, so no metal's line was checked, and none was measured at a lone defect in a bulk crystal. They are of the same bond at a surface, at an interface or in a film, where its strain, screening and charge differ. Our shift was too large in 13 of the 14 where our defect was charged (mostly O–H), and too small in 15 of the 22 where it was neutral. On 6 shifts between two forms of a guest, mostly in heavily doped or implanted samples, r²SCAN's mean miss was 2.55 eV (89%), with every sign right. Most of that miss is from two shifts in SiO₂ between forms of opposite charge, which it made about 2.5 times too large.", "known_error": "In our tests in r²SCAN, a cell about twice as large moved 35 shifts at 16 charged defects by a mean 0.02 eV (1.5% of their mean size) and at most 0.08, and 12 shifts at 6 neutral ones by a mean 0.04 eV (6%) and at most 0.15, at a deep defect in silicon. A cutoff of 600 eV with harder PAW files for the light elements moved 20 shifts by a mean 0.01 eV (0.7%). Like atoms' core levels in the perfect cells differ by up to 0.04 eV, and mostly by under 0.01, so a shift of under 0.1 eV means little. Searching 61 defects again, with three times the random moves, found a lower state at 7 of their 183 stable charges (4%).", "notes": ["In our tests on a few gas molecules, the frozen core of this PAW file for Al put two Al 2p shifts a mean 0.15 eV (12%) off all-electron ΔSCF's in PySCF."], "lines": [{"line": "N 1s", "atom": "N1", "which": "part of the defect itself, on no site of N's own or sharing one", "neighbours_in_r²SCAN": "1 N at 1.14 Å", "Bader_charge_in_r²SCAN_e": -0.18, "against": "the line of N in the perfect crystal", "no_value": {"r²SCAN": "With the core hole, the far atoms feel about half of the usual charge or less, by a rough test of ours. So unless a filled defect level is only polarised, the valence band may have given the defect much of an electron, leaving a hole spread over the cell, whose energy this cell can't give."}}, {"line": "Al 2p", "atom": "Al3", "which": "the Al whose bonds the defect changes most, or one of several such, which is on or near a site of its own, 2.3 Å from the nearest part of the defect", "neighbours_in_r²SCAN": "5 N at 1.84 to 2.32 Å and 3 Al at 2.59 to 2.60 Å", "Bader_charge_in_r²SCAN_e": 2.4, "against": "the line of Al in the perfect crystal", "shift_eV": {"r²SCAN": 1.76, "HSE06": 1.8, "PBEsol": 1.69}, "agreement_between_methods": "The three methods agree on the sign. They span 0.11 eV, or 6% of their mean size.", "parts_in_r²SCAN_eV": {"initial_state": 1.84, "screening": -0.08}, "alignment_and_images_included_in_r²SCAN_eV": 1.22, "reference_sites_in_r²SCAN": [{"neighbours": "4 N at 1.89 to 1.90 Å", "Bader_charge_e": 2.4}]}, {"line": "Al 2p", "atom": "Al5", "which": "of the Al at and around the defect, the one with the largest initial-state shift, which is on or near a site of its own, 2.4 Å from the nearest part of the defect", "neighbours_in_r²SCAN": "3 N at 1.81 Å", "Bader_charge_in_r²SCAN_e": 2.37, "against": "the line of Al in the perfect crystal", "shift_eV": {"r²SCAN": 2.19, "HSE06": 2.27, "PBEsol": 2.1}, "agreement_between_methods": "The three methods agree on the sign. They span 0.17 eV, or 8% of their mean size.", "parts_in_r²SCAN_eV": {"initial_state": 2.19, "screening": 0.0}, "alignment_and_images_included_in_r²SCAN_eV": 1.21, "reference_sites_in_r²SCAN": [{"neighbours": "4 N at 1.89 to 1.90 Å", "Bader_charge_e": 2.4}]}], "structure_in_r²SCAN": {"shape": "One N lies 0.78 Å from a 4-fold site of N, with 1 N at 1.14 Å. Of the host's other atoms, these have drawn together: N–Al from 3.08 to 2.10 Å. Of the host's other atoms, these have drawn apart: Al–N from 1.90 to 2.81 Å, Al–N from 1.89 to 2.57 Å and Al–N from 1.89 to 2.57 Å.", "largest_force_eV_per_Å": 0.02, "triplet_above_the_closed_shell_at_this_structure_and_k_point_eV": 1.81, "nearest_and_most_shifted_atoms": {"columns": "atom, x, y and z (Å from the defect's middle), Bader charge (e), and initial-state shift (eV; Al 2p and N 1s) from its own site in the perfect crystal, or for one of the defect's own atoms from its reference", "rows": ["N1 0.000 0.000 0.000 -0.18 +7.72", "N2 -0.003 1.005 0.543 -0.43 +7.60", "Al3 0.000 0.603 -2.235 +2.40 +1.84", "Al4 1.940 -0.526 1.234 +2.37 +2.19", "Al5 -1.942 -0.525 1.235 +2.37 +2.19", "N6 -1.593 -0.312 -2.068 -2.31 +1.58", "N7 1.592 -0.313 -2.069 -2.31 +1.58", "N8 1.573 -2.132 0.476 -2.33 +1.74", "N9 -1.575 -2.132 0.478 -2.33 +1.73", "Al10 -1.563 -2.105 -1.442 +2.41 +1.26", "Al11 1.563 -2.106 -1.445 +2.41 +1.26", "Al12 -0.002 2.810 1.232 +2.39 +1.88", "N13 0.000 2.430 -2.057 -2.38 +1.37", "Al14 -0.001 -3.013 1.094 +2.40 +1.33", "N15 3.123 0.607 0.474 -2.39 +1.59", "N16 -3.125 0.608 0.474 -2.39 +1.59", "N17 -0.001 0.608 -4.331 -2.44 +2.04"]}, "primitive_cell_Å": ["3.1071 0.0000 0.0000", "-1.5536 2.6908 0.0000", "0.0000 0.0000 4.9789"], "supercell_matrix": [[-4, 0, 0], [1, -2, 2], [2, 5, 0]], "nearest_image_Å": 12.4}, "run_times": ["r²SCAN relaxation in VASP, with core levels and a triplet's single point (161 atoms): 1,168 s on 16 vCPUs (AMD EPYC).", "r²SCAN relaxation of the perfect cell in VASP, with core levels (160 atoms): 205 s on 16 vCPUs (AMD EPYC).", "r²SCAN single point in VASP, and its Bader charges in critic2, 2 runs (160 to 161 atoms): 245 to 326 s each on 16 vCPUs (AMD EPYC).", "r²SCAN single points without a core hole and with each, in VASP, from a semilocal warm-up, 3 runs (160 to 161 atoms): 252 to 1,737 s each on 16 vCPUs (AMD EPYC).", "HSE06 single point without a core hole, in VASP, from a semilocal warm-up, 2 runs (160 to 161 atoms): 627 to 982 s each on 16 vCPUs (AMD EPYC, Intel Xeon).", "HSE06 single point with a core hole, in VASP, from a semilocal warm-up, 3 runs (160 to 161 atoms): 383 to 487 s each on 16 vCPUs (AMD EPYC, Intel Xeon).", "PBEsol single points without a core hole and with each, in VASP, from a semilocal warm-up, 2 runs (160 to 161 atoms): 89 to 444 s each on 16 vCPUs (AMD EPYC, Intel Xeon).", "PBEsol single point without a core hole, in VASP, from a semilocal warm-up (160 atoms): 59 s on 16 vCPUs (Intel Xeon)."]}